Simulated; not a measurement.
{"formula": "CsNbOBr4", "space_group": "C2", "property": "spin–orbit splittings at the band edges", "method": {"name": "r²SCAN with spin–orbit coupling", "program": "dft", "known_error": "In our tests on 11 semiconductors with no atom heavier than tellurium, r²SCAN's split-off energies were typically 5% under the measured ones (in Carrier and Wei, arXiv:cond-mat/0403409), while its gaps are usually too narrow, and its spin splittings have had only one test against measurement (Sakano et al., arXiv:1205.3005)."}, "notes": ["The bands, and so the gap, were made self-consistent with spin–orbit coupling, with no atom moved.", "Coordinates of k are in the reciprocal axes of the conventional cell.", "The remaining notes are on the crystal's structure and ground state.", "The gap of a halide in r²SCAN+rVV10 is typically 25 to 35% too narrow, by our tests."], "caution": "The crystal's structure or ground state is in some doubt; see the notes after the results.", "structure": {"cell": {"a": 12.97, "b": 4.059, "c": 8.337, "beta": 110.05}, "sites": [["Cs", "2a", 0, 0, 0], ["Nb", "2b", 0, 0.571, 0.5], ["O", "2b", 0, 1.0024, 0.5], ["Br", "4c", 0.1421, 0.4937, 0.3566], ["Br", "4c", 0.1534, 0.4975, 0.7914]], "relaxed_in": "r²SCAN+rVV10", "starting_structure": "a calculated one, made by putting other elements into a structure from the Materials Project or the Crystallography Open Database and relaxing it with the learned potential PET-OMat"}, "values": {"r²SCAN_gap_without_the_coupling_eV": 2.15, "r²SCAN_gap_with_the_coupling_eV": 2.05, "valence_top_at": "near k = (0.12, 0, −0.04)", "conduction_bottom_at": "near k = (0.33, 0, 0.08)", "valence_spin_splitting_meV": 60, "valence_spin_splitting_coefficient_α_eV_Å": 0.53, "conduction_spin_splitting_meV": 17}, "ground_state": {"method": "r²SCAN+rVV10", "program": "dft", "energy_above_hull_meV_per_atom": 14, "magnetic_order": "none"}, "notes_on_the_results": {"notes": ["Without the coupling, the valence edge at the zone-boundary point k = (1, 0, −0.5) has three levels within 388 meV. With it, the second pair of levels there lies 135 meV lower than the first, and the third 459 meV lower. The closest fit to one threefold level has a split-off energy of 221 meV. That doesn't count as a value, since levels so far apart may be unrelated, and fit by chance.", "Without the coupling, the conduction edge isn't a threefold level that lies clear of the other bands, so it gets no split-off energy.", "Spins at the valence edge: the band's two branches lie 60 meV apart. The edge lies 0.062 Å⁻¹ from Γ, where time reversal makes them meet, and 14 meV higher than the band there. Near Γ they part by 2αk, with a linear coefficient α of 0.53 eV Å along [1 0 0] and next to nothing across it. The spins keep mostly to one axis, roughly along [1 0 −3]. Their component along it makes up 100% of their squared length, with each direction of k weighted by its splitting squared. Rashba's pattern makes up 35% of the spins' squared length, with the same weights.", "Spins at the conduction edge: the band's two branches lie 17 meV apart, with their spins along [1 0 0]. The edge is a valley away from the k-points at which time reversal makes them meet, so it has no linear coefficient. Of such points the band comes nearest to the edge at Γ, 8.9 meV higher, near which its branches part by 2αk, with α of 0.06 eV Å roughly along [3 0 2] and next to nothing across it.", "The remaining notes are on the crystal's structure and ground state.", "The crystal's strongest bonds, judged by their lengths, formed layers before its relaxation, and now form a three-dimensional network."]}, "run_times": {"this_property": ["r²SCAN single point, 2 runs (7 atoms): 8 s (60 k-points) and 14 s (200 k-points) on 4 vCPUs.", "r²SCAN single point with band energies, 2 runs (7 atoms, 60 k-points): 9 s (bands at 15 k-points) and 17 s (bands at 87 k-points) on 4 vCPUs (Intel Xeon).", "r²SCAN+SOC single point with band energies (7 atoms, 60 k-points, with a search for the band edges over many further k-points): 18 s on 16 vCPUs (AMD EPYC).", "Together these used 8.0 vCPU-minutes."]}}